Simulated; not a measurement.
{"formula": "TmCrO3", "space_group": "Pnma", "property": "Bader charges", "method": {"name": "r²SCAN+U (U = 1 eV on Cr), with Bader's analysis of the density", "program": "our DFT code", "known_error": "In our tests on ten compounds of lanthanides with 4f in the core, our DFT code's charge on the lanthanide was 0.03 to 0.08 e higher than VASP's, and no other element's differed by more."}, "notes": ["A Bader charge is not an oxidation state: in a salt it's usually smaller, and in an alloy it also counts how the atoms share the space.", "Our own script averages the atoms' charges, and gives any maximum of the density on a bond between two like atoms of a non-metal or metalloid to those atoms.", "The remaining notes are on the crystal's structure and ground state.", "Tm is calculated as trivalent, with its 4f electrons held in the core, so their moment and levels are left out. Its PAW file is pslibrary's, regenerated with an added f projector that was set by agreement with VASP.", "Tm's empty 4f level may really lie below the conduction band, and narrow the gap.", "In our tests on oxides, the gap in r²SCAN with a U missed measured ones by 0.5 eV on average, and was about as often too wide as too narrow.", "r²SCAN+U can choose the wrong magnetic order, or give one to a crystal that really has none."], "caution": "The crystal's structure or ground state is in some doubt; see the notes after the results.", "structure": {"cell": {"a": 5.503, "b": 7.476, "c": 5.169}, "sites": [["Tm", "4c", 0.072, 0.25, 0.4791], ["Cr", "4a", 0, 0, 0], ["O", "4c", 0.4578, 0.25, 0.6168], ["O", "8d", 0.1955, 0.5589, 0.6896]], "relaxed_in": "r²SCAN+U (U = 1 eV on Cr)", "starting_structure": "a calculated one from the Materials Project"}, "values": {"mean_charges_e": {"Tm": 2.2, "Cr": 1.85, "O": -1.35}, "mean_basin_volumes_Å3": {"Tm": 11.7, "Cr": 7.4, "O": 11.4}}, "ground_state": {"method": "r²SCAN+U", "program": "our DFT code", "energy_above_hull_meV_per_atom": 0, "magnetic_order_without_4f_moments": "antiferromagnetic"}, "notes_on_the_results": {"notes": ["The remaining notes are on the crystal's structure and ground state.", "Learned potentials relaxed some other structures of this formula and put them higher, and DFT didn't calculate them, so one may still be lower."]}, "run_times": {"this_property": ["Our DFT code, r²SCAN+U single point with Bader charges (20 atoms, 200 k-points, spin-polarised): 44 s on 16 vCPUs (AMD EPYC)."]}}